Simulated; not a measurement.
{"formula": "CuCd2GaS4", "space_group": "Cm", "property": "elastic stiffness", "method": {"name": "r²SCAN, from the stresses under strains of about 1% with the atoms relaxed, at 0 K", "program": "dft", "known_error": "In our tests of r²SCAN on semiconductors and insulators without moments, the bulk modulus was typically 6% from the measured one (167 crystals), and the shear modulus 4%, mostly too high (57)."}, "notes": ["The constants are the independent ones, in Voigt's notation, with x along a and y in the plane of a and b.", "The first three moduli are a polycrystal's, as Hill's means of Reuss's and Voigt's bounds, and they give the sound speeds and the Debye temperature. The hydrostatic bulk modulus is a single crystal's, in the limit of zero pressure. The minimum conductivity is Cahill's estimate of what vibrations alone would carry in the same solid fully disordered, at high temperature, and isn't the crystal's.", "An elastically stable crystal can still have unstable vibrations.", "The remaining notes are on the crystal's structure and ground state.", "r²SCAN puts Cu's and Ag's filled d levels too high, so such a compound's gap is typically 0.6 to 1.1 eV too narrow, and can close."], "structure": {"cell": {"a": 14.671, "b": 3.923, "c": 6.804, "beta": 116.66}, "sites": [["Cu", "2a", 0, 0, 0], ["Cd", "2a", 0.2404, 0, 0.8885], ["Cd", "2a", 0.744, 0, 0.4193], ["Ga", "2a", 0.4957, 0, 0.4688], ["S", "2a", 0.045, 0, 0.6993], ["S", "2a", 0.3212, 0, 0.3088], ["S", "2a", 0.5526, 0, 0.2066], ["S", "2a", 0.8247, 0, 0.8229]], "relaxed_in": "r²SCAN", "starting_structure": "a calculated one from the Alexandria database"}, "values": {"bulk_modulus_GPa": 64.4, "shear_modulus_GPa": 22.6, "young_modulus_GPa": 60.6, "poisson_ratio": 0.34, "elastically_stable": true, "elastic_constants_GPa": {"C11": 110, "C12": 45.3, "C13": 54.1, "C22": 94.6, "C23": 47.6, "C33": 87.5, "C44": 22.0, "C55": 27.5, "C66": 19.0, "C15": 16.1, "C25": -0.3, "C35": 2.3, "C46": -2.0}, "density_g_per_cm3": 4.62, "hydrostatic_bulk_modulus_GPa": 63.6, "bulk_modulus_bounds_GPa": [63.6, 65.1], "shear_modulus_bounds_GPa": [21.8, 23.4], "universal_anisotropy_index": 0.4, "bulk_over_shear_modulus": 2.85, "young_moduli_along_x_y_z_GPa": [64.8, 64.6, 52.0], "linear_compressibilities_along_x_y_z_per_TPa": [4.4, 5.55, 5.77], "longitudinal_sound_speed_km_per_s": 4.52, "transverse_sound_speed_km_per_s": 2.21, "mean_sound_speed_km_per_s": 2.48, "debye_temperature_K": 264, "minimum_lattice_thermal_conductivity_W_per_m_K": 0.64}, "ground_state": {"method": "r²SCAN", "program": "dft", "energy_above_hull_meV_per_atom": 74, "magnetic_order": "none"}, "run_times": {"this_property": ["r²SCAN relaxation in a fixed cell for the elastic constants, 8 runs (8 atoms, 2,890 k-points): from 5.2 min (7 steps) to 12 min (6 steps) on 16 vCPUs (AMD EPYC), summing to 69 min."]}}